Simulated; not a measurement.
{"formula": "CsPb2GaCl8", "space_group": "P-1", "property": "electric field gradients and quadrupole couplings", "method": {"name": "r²SCAN+rVV10", "program": "dft", "known_error": "In our tests on 74 crystals, 83 quadrupole couplings of various elements lay typically 10% from the measured ones, and within 25% four times in five, though small ones can be far off."}, "notes": ["The gradients are for atoms at rest. Vzz is the tensor's principal value of largest size. A coupling is the size of eQVzz/h, for the isotope's tabulated quadrupole moment Q (Stone, IAEA, INDC(NDS)-0833, 2021). A site's number counts its element's sites in the structure's order.", "Spin–orbit coupling is left out, which can move the gradients at and beside Pb. In our tests it moved some heavy elements' by next to nothing, and Bi's in Bi₂Se₃ by over half.", "We haven't compared a gradient at Pb with measurement, so the known error doesn't cover it.", "The remaining notes are on the crystal's structure and ground state.", "Without spin–orbit coupling, the gap in r²SCAN+rVV10 of a halide of Tl or Pb is typically about 10% too narrow.", "With spin–orbit coupling a gap in r²SCAN+rVV10 is usually too narrow, so it needn't be nearer the real one than the gap without."], "caution": "Some of these results are doubtful; see the notes after them.", "structure": {"cell": {"a": 6.637, "b": 6.657, "c": 8.21, "alpha": 71.73, "beta": 90.7, "gamma": 91.13}, "sites": [["Cs", "1a", 0, 0, 0], ["Pb", "2i", 0.4669, 0.4633, 0.2659], ["Ga", "1g", 0, 0.5, 0.5], ["Cl", "2i", 0.0298, 0.4321, 0.229], ["Cl", "2i", 0.25, 0.7675, 0.4104], ["Cl", "2i", 0.2476, 0.2465, 0.6177], ["Cl", "2i", 0.4852, 0.7772, 0.9556]], "relaxed_in": "r²SCAN+rVV10", "starting_structure": "a calculated one from the Alexandria database"}, "values": {"sites": {"Cs": {"Vzz_1e21_V_per_m2": 3.87, "asymmetry": 0.74, "isotope": "133Cs", "quadrupole_coupling_size_MHz": 0.321, "highest_NQR_line_MHz": 0.065}, "Pb": {"Vzz_1e21_V_per_m2": -13.9, "asymmetry": 0.86}, "Ga": {"Vzz_1e21_V_per_m2": 2.24, "asymmetry": 0.13, "isotope": "69Ga", "quadrupole_coupling_size_MHz": 9.28, "highest_NQR_line_MHz": 4.65}, "Cl1": {"Vzz_1e21_V_per_m2": -9.55, "asymmetry": 0.85, "Vzz_axis": "at 89° to its shortest bond (to Ga)", "isotope": "35Cl", "quadrupole_coupling_size_MHz": 18.9, "highest_NQR_line_MHz": 10.5}, "Cl2": {"Vzz_1e21_V_per_m2": 10.1, "asymmetry": 0.17, "Vzz_axis": "towards a neighbouring Ga", "isotope": "35Cl", "quadrupole_coupling_size_MHz": 19.9, "highest_NQR_line_MHz": 10.0}, "Cl3": {"Vzz_1e21_V_per_m2": 10.0, "asymmetry": 0.11, "Vzz_axis": "towards a neighbouring Ga", "isotope": "35Cl", "quadrupole_coupling_size_MHz": 19.9, "highest_NQR_line_MHz": 9.95}, "Cl4": {"Vzz_1e21_V_per_m2": 5.88, "asymmetry": 0.67, "Vzz_axis": "at 26° to its shortest bond (to Pb)", "isotope": "35Cl", "quadrupole_coupling_size_MHz": 11.6, "highest_NQR_line_MHz": 6.23}}}, "ground_state": {"method": "r²SCAN+rVV10", "program": "dft", "energy_above_hull_meV_per_atom": 72, "magnetic_order": "none"}, "notes_on_the_results": {"notes": ["By Löwdin's projections, Cl1's p orbital along the axis of Vzz holds 1.91 electrons, and the two across it 1.75 each on average; Cl2's p orbital along the axis of Vzz holds 1.69 electrons, and the two across it 1.86 each on average; Cl3's p orbital along the axis of Vzz holds 1.69 electrons, and the two across it 1.85 each on average. These counts move charge from anions to cations, so they compare only between sites with like neighbours, and to about 0.03 electron. In our tests an imbalance of under 0.2 electron followed the gradient poorly.", "Where the asymmetry is near 1, Vzz's sign and axis say little."]}, "run_times": {"this_property": ["r²SCAN+rVV10 single point with electric field gradients (12 atoms, 120 k-points): 17 s on 16 vCPUs (Intel Xeon).", "r²SCAN+rVV10 single point (12 atoms, 120 k-points): 18 s on 16 vCPUs (Intel Xeon).", "Together these used 9.3 vCPU-minutes."]}}